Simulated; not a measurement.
{"formula": "Tl2PbRuF8", "space_group": "P2/m", "property": "refractive index and optical absorption", "method": {"name": "r²SCAN by independent particles, moved to HSE06's gap, without excitons, local fields, phonons or spin–orbit coupling", "program": "dft", "known_error": "We have no test on magnets, and in our tests on 54 other crystals with direct gaps over 1.2 eV, it missed the refractive index measured below the gap by 3% on average."}, "notes": ["Spin–orbit coupling, which is left out, may change the gap and this spectrum.", "The onsets share the error of HSE06's gap. In our one test on a magnet of a 4d or 5d metal HSE06's gap was about 2 eV wider than the measured one, and in 44 magnetic insulators of 3d metals it missed by 0.7 eV on average.", "The remaining notes are on the crystal's structure and ground state.", "The magnetic orders were compared without spin–orbit coupling, which is strong on Ru, and can change which is lowest.", "r²SCAN can choose the wrong magnetic order, or give one to a crystal that really has none."], "caution": "Some of these results are doubtful; see the notes after them.", "values": {"refractive_index_at_long_wavelengths": 1.8, "electronic_permittivity": 3.25, "refractive_index_at_589_nm": 1.85, "refractive_index_at_589_nm_by_polarisation": {"at 36° from a": 1.78, "along b": 1.86, "at 41° from c": 1.91}, "birefringence_at_long_wavelengths": 0.105, "birefringence_at_589_nm": 0.132, "abbe_number": null, "onset_of_direct_absorption_at_1_per_μm_eV": 3.56, "onset_above_band_gap_eV": 1.06, "onset_of_direct_absorption_at_10_per_μm_eV": 3.62, "direct_absorption_at_589_nm_per_μm": 0, "efficiency_of_an_ideal_solar_cell_0.5_μm_thick_by_direct_absorption_percent": 3.8}, "structure": {"cell": {"a": 4.4, "b": 7.603, "c": 6.395, "beta": 95.5}, "sites": [["Tl", "2i", 0, 0.2579, 0], ["Pb", "1g", 0.5, 0, 0.5], ["Ru", "1h", 0.5, 0.5, 0.5], ["F", "2m", 0.0147, 0, 0.2713], ["F", "2n", 0.1288, 0.5, 0.3313], ["F", "4o", 0.3996, 0.3037, 0.6819]], "relaxed_in": "r²SCAN", "starting_structure": "a calculated one from the Alexandria database"}, "ground_state": {"method": "r²SCAN", "program": "dft", "energy_above_hull_meV_per_atom": 82, "magnetic_order": "antiferromagnetic"}, "notes_on_the_results": {"notes": ["Every transition is moved up by 1.70 eV, which makes the least direct gap 2.57 eV, as in HSE06. The band gap in HSE06 is 2.50 eV, and without phonons nothing is absorbed between the two.", "The transition across r²SCAN's least direct gap is forbidden or nearly so: its Kane energy 2|p|²/m is under 0.01 eV. No transition at that point up to 3.0 eV higher has a mean Kane energy of 1 eV.", "Direct absorption that is under 1 per μm, but can still matter in a thick piece, begins at the least direct gap of 2.57 eV.", "Some polarisation reaches 1 per μm at 2.63 eV, but from 2.85 to 3.54 eV none does, and only at 3.83 eV do they all. The first polarisation lies along b and the last at 32° from a, 90° apart. In between, the strongest absorption falls back to 0.00 per μm, at 3.05 eV.", "Up to 10 eV, the mean ε₂, smoothed by 0.1 eV, has peaks of 0.99 at 3.8 eV, 0.55 at 4.6 eV, 4.0 at 8.6 eV and 4.1 at 9.6 eV.", "The mean index rises by 0.0533 from 656 to 486 nm, for an Abbe number of 16.0, which doesn't count, since the crystal absorbs at or near those wavelengths.", "Sunlight (AM1.5G) offers 6.2 mA/cm² above the band gap of 2.50 eV, of which a film 500 nm thick on a mirror, with no reflection at its front, absorbs 1.9 by direct transitions. With only the radiative loss of a perfect absorber with that gap, a film's efficiency would be 3.8%. That is as uncertain as the absorption near the edge.", "The shift exceeds the gap that it corrects, so the strength of the absorption near the edge is uncertain. Where that absorption is strong, the index is uncertain too, even at long wavelengths. In a magnet one shift for all transitions is crude, and those within an ion's own shell, which colour many such crystals, are missing. With Tl and Pb, spin–orbit coupling could lower the edge by anything from almost nothing to about 1.2 eV, and no value from this spectrum is corrected for that. If p, d or f levels of Tl and Pb form a band edge, spin–orbit coupling mixes them, which can brighten a weak or forbidden transition, though not one that parity forbids, and can shrink the spread between polarisations.", "A weaker band lies below the main absorption, and the onset at 1 per μm may be either's.", "The remaining notes are on the crystal's structure and ground state.", "The crystal's relaxation moved far from the starting structure.", "Without a U, the gap in r²SCAN of a compound with moments on an open d shell can be several times too narrow."]}, "run_times": {"this_property": ["HSE06 single point with band energies (24 atoms, 24 k-points, bands at 5 k-points, spin-polarised): 40 s on 16 vCPUs (AMD EPYC).", "r²SCAN single point with independent-particle optics (24 atoms, 96 k-points, 24-point k-mesh for the optics, 207 bands, k·p interpolation between the k-points, spin-polarised): 41 s on 16 vCPUs (AMD EPYC).", "r²SCAN single point with independent-particle optics (24 atoms, 96 k-points, 1 k-point for the optics, 43 empty bands, spin-polarised): 24 s on 16 vCPUs (AMD EPYC).", "Together these used 28 vCPU-minutes."]}}